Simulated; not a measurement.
{"formula": "SrCu5In2", "space_group": "Immm", "property": "relaxed structure and formation energy", "method": {"name": "r²SCAN", "program": "dft", "known_error": "On alloys and other crystals with few anions or none in our tests, it missed measured formation enthalpies by 0.05 eV per atom and volumes by 1.5% on average. Its competing phases and elements may have used any of our builds. Put on one zero, their energies agreed within 0.13 meV per atom in nine of ten, but about one magnetic run in fifty ended in another state."}, "notes": ["The hull is built from a list of measured and predicted phases of these elements, in the same method. Most of those were relaxed by a learned potential and then loosely by DFT, which in a few left the potential's cell as it was.", "In our tests the cohesive energies of 22 transition metals missed by 0.4 eV per atom on average, and a compound carries its elements' errors in proportion.", "The states at the Fermi level are averaged over about 0.1 eV.", "A label such as Cu1 counts that element's sites, in the structure's order.", "The formation energy is relative to fcc Sr (ferromagnetic in r²SCAN, unlike the real metal; the moments lower that metal by about 8 meV per Sr atom), fcc Cu and tetragonal In.", "Our list of phases has no other structure of this formula, so none was compared."], "values": {"formation_energy_eV_per_atom": -0.046, "energy_above_hull_meV_per_atom": 187, "cohesive_energy_eV_per_atom": 3.3, "band_gap_eV": 0.0, "states_at_fermi_level_per_eV_per_atom": 0.34, "unenhanced_sommerfeld_coefficient_mJ_per_K2_per_mol_of_atoms": 0.81, "density_g_per_cm3": 7.16, "volume_Å3_per_atom": 18.41, "magnetic_order": "none", "dimensions_of_bonding": 3, "is_polar": false, "nearest_neighbours_Å": {"Cu–Cu": 2.37, "Cu–In": 2.67, "Sr–Cu": 3.19}, "neighbours": {"Sr": "10 Cu (8 at 3.19 and 2 at 3.34 Å) and 4 In at 3.45 Å", "Cu1": "8 Cu at 2.63 Å, 2 In at 2.69 Å and 2 Sr at 3.34 Å [cuboctahedron]", "Cu2": "4 Cu (1 at 2.37, 1 at 2.46 and 2 at 2.63 Å), 3 In (1 at 2.67 and 2 at 2.75 Å) and 2 Sr at 3.19 Å", "In": "7 Cu (2 at 2.67, 1 at 2.69 and 4 at 2.75 Å) and 2 Sr at 3.45 Å"}, "shortest_distances_of_other_pairs_Å": {"In–In": 3.9}, "lowest_mixture_of_other_formulas": [{"formula": "Cu", "share_of_atoms": 0.625}, {"formula": "SrIn2", "space_group": "P6_3/mmc", "share_of_atoms": 0.375, "formation_energy_eV_per_atom": -0.621, "structure_is_from": "the Materials Project"}], "energy_above_that_mixture_meV_per_atom": 187}, "structure": {"cell": {"a": 4.009, "b": 6.683, "c": 10.998}, "sites": [["Sr", "2a", 0, 0, 0], ["Cu", "2d", 0.5, 0, 0.5], ["Cu", "8l", 0, 0.1773, 0.3882], ["In", "4j", 0.5, 0, 0.255]], "relaxed_in": "r²SCAN", "before_relaxation": {"source": "a guess, made by putting other elements into a known structure and scaling its cell", "space_group": "Immm", "cell": {"a": 4.122, "b": 6.674, "c": 10.84}, "sites": [["Sr", "2a", 0, 0, 0], ["Cu", "2d", 0.5, 0, 0.5], ["Cu", "8l", 0, 0.1941, 0.3755], ["In", "4j", 0.5, 0, 0.2599]]}}, "notes_on_the_results": {"notes": ["DFT reaches this structure both by itself and after a learned potential has taken the relaxation's first steps. No distortion of lower symmetry was looked for, except any that an order of spins or orbitals brings, so the crystal may be unstable against one.", "No lower state came from starting with parallel spins."]}, "run_times": {"relaxation_and_ground_state": ["The learned potential PET-MAD, first guess at the structure, which DFT may not use (8 atoms): 9 s on 4 vCPUs (AMD EPYC).", "r²SCAN single point, 6 runs (8 atoms): from 9 s (72 k-points, spin-polarised) to 18 s (648 k-points) on 4 vCPUs (AMD EPYC), summing to 72 s.", "r²SCAN relaxation, 2 runs (8 atoms): 11 s (300 k-points, 6 steps) and 14 s (648 k-points, 5 steps) on 16 vCPUs (AMD EPYC).", "r²SCAN relaxation (8 atoms, 120 k-points, 5 steps): 10 s on 4 vCPUs (AMD EPYC).", "r²SCAN single point with band energies (8 atoms, 300 k-points, bands at 249 k-points): 12 s on 16 vCPUs (AMD EPYC).", "Together these used 16 vCPU-minutes."]}}